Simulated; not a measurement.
{"material": "amorphous La₀.₈Ga₀.₂O₁.₅ on 4H-SiC", "family": "amorphous insulators on GaN and silicon carbide", "design": {"channel": "4H-SiC", "host": "La", "guest": "Ga", "share": 0.2, "nitrogen": 0}, "what": "band alignment of amorphous La₀.₈Ga₀.₂O₁.₅ on 4H-SiC(0001)", "method": "The line-up is the mean of 10 stacks in r²SCAN, and the insulator's edges are the median of 6 vibrating cells in dielectric-dependent PBE0. All were quenched with the learned potential PET-MAD. The channel's edges are HSE06's, with spin–orbit coupling. The code is our DFT code, but for the channel's lattice and spin–orbit shift and the permittivity, which are VASP's. The interfaces are abrupt, with no interlayer. A stack has a gap if r²SCAN gives it over 0.3 eV at its one k-point. The others are averaged in, and the barriers are unsound if they are the majority. The optical permittivity is from r²SCAN in VASP.", "check_against_measurements": {"summary": "Barriers for holes were compared with 18 photoemission values from three groups, mostly of simple oxides on GaN. A change of insulator within one group's values was 0.63 eV off, against 1.03 eV for predicting no change, but among the metal oxides alone it was hardly better than predicting no change. Barriers for electrons failed the same check (1.6 eV off, no better than no change), and oxynitrides, the interface's own dipole and the other properties are unchecked.", "properties": {"barrier for holes": {"bar": "missed, with an error in a change of 0.63 eV, where 0.5 was allowed and predicting no change gives 1.03", "least_change_taken_as_resolved": "0.65 eV"}}, "failed": {"barrier for electrons": "an error in a change of 1.63 eV, against a bar of 0.50 and 1.60 for predicting no change"}}, "known_limit": "Against 12 measured cases on GaN and SiC, ten of this method's conduction edges were within about 0.8 eV, as often high as low. MgO's was about 3 eV too low, and that of an oxide of Al and Ti 1.5 eV too high. So a change in the barrier for electrons between insulators was no better than predicting none.", "caveats": ["By our own rule, a cell is partly crystallised if its cations' strongest Bragg peak is over half a perfect crystal's. Glassy ones have 0.15 to 0.4 of it, and some lie between.", "The hybrid's gaps of these glasses can miss those of real films by about 2 eV either way. Silica's is 9.9 eV against a measured 8.9 (Afanas'ev and Stesmans, 2000), and MgO's barriers on GaN are 2.3 eV for holes and 0.1 for electrons, against a measured 1.2 and 2.8 (Supardan and colleagues, 2019)."], "percent_of_stacks_with_a_gap": 90.0, "channel_gap_ev": 3.137, "values": {"electron_barrier_ev": 0.158, "hole_barrier_ev": 1.875, "insulator_gap_ev": 5.17, "density_g_cm3": 5.896, "optical_permittivity": 4.0}, "standard_errors_of_sampling": {"electron_barrier_ev": 0.19, "hole_barrier_ev": 0.179, "insulator_gap_ev": 0.086, "density_g_cm3": 0.028, "optical_permittivity": 0.03}, "partly_crystallised_but_counted_with_the_rest": {"stacks": "1 of 10", "cells_of_the_glass": "0 of 6"}, "definitions": "The barrier for holes is the channel's valence edge less the insulator's, and that for electrons is the insulator's conduction edge less the channel's. By our own rule, the glass's valence edge passes over one filled level for every 20 anions, which in oxides usually puts it 0.2 to 0.7 eV under the highest, and with nitrogen can put it further. Its conduction edge passes over up to as many empty levels that are spread over fewer than ten atoms.", "run_times": ["r²SCAN and HSE06 on the channel's crystal in our DFT code (8 atoms): 8 s on 16 vCPUs (Intel Xeon).", "melt, quench and vibrations of the glass with PET-MAD, 6 runs (100 atoms): 1,781 to 2,441 s each on 4 vCPUs (AMD EPYC).", "r²SCAN relaxation of the glass in our DFT code, 6 runs (100 atoms): 227 to 1,000 s each on 16 vCPUs (AMD EPYC, Intel Xeon).", "levels of the glass in our DFT code, once with HSE06 and twice with dielectric-dependent PBE0, 6 runs (100 atoms): 299 to 609 s each on 16 vCPUs (AMD EPYC).", "melt and quench of the insulator on the channel with PET-MAD, 10 runs (270 atoms): 786 to 2,167 s each on 16 vCPUs (AMD EPYC, Intel Xeon).", "r²SCAN relaxation of the stack in our DFT code, 10 runs (366 atoms): 319 to 1,070 s each on 16 vCPUs (AMD EPYC, Intel Xeon)."]}